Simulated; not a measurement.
{"material": "amorphous Sb₄₇Se₂₉Te₂₄", "family": "infrared chalcogenide glasses", "design": {"base": "Sb", "second": "Te", "second_percent": 24, "third": "Se", "third_percent": 29, "fourth": null, "fourth_percent": 0}, "nominal_atomic_percent": {"Sb": 47.0, "Se": 29.0, "Te": 24.0}, "method": "One cell of this glass, which learned potentials quenched from the melt and DFT then relaxed. One cell's values scatter about the glass's. The melts were cooled under a load, which was chosen to bring six trial glasses near their measured densities. So fast a quench leaves more disorder than a real glass has, and the composition may really crystallise or unmix. VASP then calculated the cells in r²SCAN+rVV10 at one k-point, without spin. A learned potential proposes how the ions follow a strain or a field, and directions in which it slides are pinned. That can leave one cell's modulus a fifth too high. The moduli are Voigt's averages, an upper bound. Neighbours are counted within 0.4 Å of the sum of their covalent radii but not across four-membered rings, and their means are over the atoms. The mean bond length averages each kind of bond's median. The formation energy is from the elements' crystals and molecules, with no correction. The electrons' responses are plain r²SCAN's. The spectrum is of independent electrons on a finer mesh, with the empty bands raised by HSE06's shift. Tauc's line is fitted where α is 100,000 to 400,000 per cm. The index is at 1550 nm, from that spectrum alone. The index leaves out the defects' absorption, below the Tauc gap or under 0.25 eV in r²SCAN. A nearly gapless cell's index can be a fifth from the others'.", "check_against_measurements": {"summary": "Against measurements on chalcogenide films and glasses, this method's mean error, and its root-mean-square error in a change, were: density 3% low and 4% (32 cases, and 1 with no value); Young's modulus 14% low and 20% (32 cases); index 7% high and 11% (18 cases); dielectric constant κ 4% high and 24% (8 cases, and 2 with no value); Tauc gap 22% low and 29% (27 cases). Over amorphous materials of all sorts, they were 1% high and 2% for 50 bond lengths, and 1% high and 13% for 53 coordination numbers. Between like materials the Tauc gap did no better than predicting no change. There were too few cases to judge dielectric constant κ. No formation energy or thermal conductivity was compared.", "properties": {"density": {"bar": "met", "least_change_taken_as_resolved": "10%"}, "Young's modulus": {"bar": "missed, with an error in a change of 20%, against a bar of 13% and 44% for predicting no change", "least_change_taken_as_resolved": "22%"}, "refractive index": {"bar": "missed, with an error in a change of 11%, against a bar of 3.5% and 22% for predicting no change", "least_change_taken_as_resolved": "13%"}, "mean bond length": {"bar": "missed, with an error in a change of 2.7% among films, against a bar of 2% and 22% for predicting no change", "least_change_taken_as_resolved": "4%"}, "mean coordination number": {"bar": "missed, with an error in a change of 13% (15% among films), against a bar of 10% and 69% for predicting no change", "least_change_taken_as_resolved": "17%"}}, "failed": {"Tauc gap, between like materials": "an error in a change of 29%, against a bar of 9% and 24% for predicting no change"}}, "atoms_in_the_cell": {"Sb": 46, "Se": 29, "Te": 24}, "density_g_per_cm3": 5.572, "youngs_modulus_gpa": 17.143, "mean_coordination": 2.505, "mean_bond_length_angstrom": 2.767, "formation_energy_ev_per_atom": -0.073, "static_dielectric_constant": 31.005, "refractive_index": 4.16, "tauc_gap_ev": 0.849, "bulk_modulus_gpa": 15.393, "shear_modulus_gpa": 6.521, "electronic_dielectric_constant": 14.615, "hse06_gap_between_levels_at_gamma_ev": 0.899, "failures": [], "structure_from_the_learned_potential": {"cubic_cell_side_angstrom": 14.595, "positions_angstrom": {"Sb": [[4.018, 8.69, 9.332], [13.302, 1.662, 9.557], [5.142, 13.269, 12.488], [10.506, 13.448, 8.72], [10.022, 7.133, 2.417], [4.756, 2.454, 0.692], [2.176, 13.334, 1.029], [7.235, 2.047, 7.003], [7.073, 6.019, 6.218], [12.439, 8.412, 10.123], [3.893, 2.484, 8.987], [9.73, 11.596, 12.512], [5.309, 3.424, 11.377], [10.984, 13.599, 2.879], [0.258, 9.81, 0.596], [8.126, 3.081, 2.677], [2.346, 5.968, 11.226], [11.188, 4.152, 10.327], [7.909, 11.031, 1.81], [13.457, 11.138, 7.328], [0.585, 14.422, 8.315], [5.753, 9.774, 5.433], [2.798, 11.894, 7.472], [1.46, 11.479, 12.045], [0.07, 5.393, 7.946], [4.885, 8.254, 2.659], [9.95, 9.011, 6.175], [0.708, 2.751, 11.304], [4.026, 13.726, 4.261], [12.662, 6.143, 14.231], [7.974, 13.963, 5.303], [8.863, 7.404, 10.706], [8.149, 13.939, 2.414], [10.6, 1.467, 5.399], [12.088, 13.23, 0.273], [7.068, 11.324, 13.565], [5.547, 12.581, 6.484], [13.711, 1.892, 13.645], [13.549, 7.681, 4.925], [7.408, 0.191, 11.376], [13.909, 3.663, 4.159], [1.257, 6.142, 2.126], [0.417, 0.972, 4.066], [7.765, 5.823, 0.041], [3.767, 3.867, 4.227], [12.294, 14.156, 11.197]], "Se": [[7.171, 5.547, 2.638], [2.555, 5.548, 8.642], [10.712, 8.616, 12.12], [9.098, 3.572, 5.221], [3.734, 5.336, 1.864], [1.198, 13.834, 13.282], [14.227, 7.94, 7.519], [4.518, 5.899, 5.735], [3.411, 3.1, 13.135], [2.986, 9.338, 7.001], [10.23, 4.927, 0.987], [10.687, 6.92, 8.837], [11.355, 10.556, 8.758], [10.791, 10.972, 0.372], [5.832, 2.195, 3.769], [1.84, 8.506, 10.825], [13.823, 3.995, 0.604], [12.573, 7.713, 1.812], [9.183, 5.121, 11.859], [1.134, 5.076, 5.422], [8.202, 9.333, 4.207], [14.215, 12.536, 9.874], [13.75, 10.52, 12.85], [8.764, 8.291, 0.367], [5.647, 0.55, 8.679], [9.518, 12.229, 6.333], [4.989, 5.998, 11.133], [5.303, 10.885, 2.453], [11.545, 1.566, 2.908]], "Te": [[8.06, 12.472, 9.88], [2.73, 1.214, 5.81], [11.106, 2.231, 12.491], [2.561, 0.576, 10.616], [7.243, 4.509, 8.57], [0.9, 7.101, 14.075], [6.967, 8.474, 7.733], [4.491, 11.371, 9.902], [12.225, 10.231, 4.738], [12.708, 2.988, 6.604], [9.583, 1.578, 8.554], [1.927, 11.935, 4.617], [7.351, 2.704, 14.24], [13.546, 5.548, 11.105], [2.085, 8.65, 3.21], [2.887, 10.587, 14.395], [5.105, 14.199, 0.578], [1.641, 1.641, 1.632], [6.07, 8.923, 12.445], [14.099, 12.428, 2.103], [4.91, 7.303, 14.467], [12.934, 13.78, 6.489], [11.092, 6.362, 5.387], [9.007, 14.108, 13.7]]}}, "structure_relaxed_by_dft": {"cubic_cell_side_angstrom": 14.834, "positions_angstrom": {"Sb": [[3.948, 8.71, 9.162], [13.687, 1.833, 9.817], [5.07, 13.911, 12.231], [10.802, 13.839, 9.009], [10.036, 6.785, 2.557], [4.971, 2.464, 0.608], [1.961, 13.713, 1.074], [7.521, 1.96, 7.201], [7.116, 5.897, 6.225], [12.814, 8.748, 10.479], [4.152, 2.525, 9.299], [9.769, 11.792, 12.733], [5.53, 3.682, 11.649], [11.069, 13.841, 3.012], [0.01, 10.089, 0.552], [8.155, 2.952, 2.803], [2.446, 6.165, 11.338], [11.344, 4.328, 10.466], [8.108, 11.167, 1.642], [13.774, 11.419, 7.709], [0.667, 14.82, 8.504], [6.164, 9.516, 5.182], [3.514, 12.337, 7.817], [1.502, 11.842, 12.332], [0.094, 5.52, 7.949], [4.544, 7.919, 2.443], [10.127, 9.282, 6.425], [0.578, 3.038, 11.788], [4.463, 13.045, 3.68], [12.505, 6.262, 14.469], [8.18, 13.88, 5.486], [9.261, 7.687, 10.996], [8.191, 13.951, 2.535], [10.866, 1.621, 5.36], [12.19, 13.433, 0.415], [7.081, 11.612, 13.75], [5.863, 12.301, 6.07], [13.714, 2.062, 14.0], [13.822, 7.962, 5.224], [7.628, 0.459, 11.58], [14.087, 3.874, 4.246], [0.929, 6.44, 2.116], [0.528, 1.239, 4.174], [7.848, 5.684, 14.823], [4.041, 3.524, 4.242], [12.528, 14.578, 11.383]], "Se": [[6.867, 5.21, 2.462], [2.549, 5.548, 8.789], [11.098, 8.78, 12.491], [9.357, 3.737, 5.097], [3.357, 5.62, 1.717], [0.961, 14.144, 13.55], [14.672, 8.13, 7.743], [4.569, 5.574, 5.852], [3.647, 3.475, 13.429], [2.916, 9.949, 7.051], [10.142, 4.651, 0.912], [11.114, 7.134, 9.176], [11.688, 10.806, 9.197], [10.882, 11.166, 0.405], [6.054, 1.849, 4.128], [1.977, 8.686, 10.966], [13.708, 4.144, 0.682], [12.439, 7.624, 1.899], [9.408, 5.317, 12.028], [1.068, 5.291, 5.49], [8.606, 9.36, 4.252], [14.599, 12.902, 10.03], [13.969, 10.888, 12.95], [8.897, 8.081, 0.584], [5.913, 0.622, 8.881], [9.863, 12.302, 6.511], [5.078, 6.2, 11.136], [5.413, 10.848, 2.447], [11.642, 1.552, 2.837]], "Te": [[8.291, 12.913, 10.137], [2.7, 1.65, 5.945], [11.205, 2.23, 12.557], [2.835, 0.669, 10.994], [7.365, 4.435, 8.626], [0.444, 7.326, 14.28], [7.014, 8.335, 7.724], [4.908, 11.192, 10.081], [12.404, 10.477, 5.089], [12.933, 3.023, 6.665], [9.953, 1.698, 8.686], [2.016, 12.392, 4.744], [7.532, 2.529, 14.348], [13.788, 5.441, 11.423], [1.882, 8.947, 3.095], [2.664, 10.795, 14.725], [4.908, 14.499, 0.146], [1.58, 1.762, 1.601], [6.435, 8.982, 12.825], [14.266, 12.711, 2.24], [4.743, 7.396, 14.507], [13.283, 14.038, 6.747], [11.396, 6.664, 5.679], [9.06, 14.323, 13.901]]}}, "run_times": ["melt and quench on a learned NEP in LAMMPS, and an anneal on PET-MAD-S 1.6, 6 runs (99 to 101 atoms): 1,007 to 1,453 s each on 4 vCPUs (AMD EPYC).", "r²SCAN+rVV10 relaxation in VASP, 6 runs (99 to 101 atoms): 588 to 1,195 s each on 16 vCPUs (AMD EPYC).", "r²SCAN response to a field in VASP, 4 runs (99 to 101 atoms): 1,924 to 4,739 s each on 16 vCPUs (AMD EPYC).", "r²SCAN+rVV10 force constants in VASP, 3 runs (99 to 101 atoms): 537 to 753 s each on 16 vCPUs (AMD EPYC, Intel Xeon).", "r²SCAN+rVV10 elastic constants in VASP, 6 runs (99 to 101 atoms): 821 to 1,932 s each on 16 vCPUs (AMD EPYC, Intel Xeon).", "HSE06 levels in VASP, 4 runs (99 to 101 atoms): 165 to 241 s each on 16 vCPUs (AMD EPYC, Intel Xeon).", "r²SCAN optical spectrum in VASP, 4 runs (99 to 101 atoms): 415 to 930 s each on 16 vCPUs (AMD EPYC, Intel Xeon)."]}